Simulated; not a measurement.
{"formula": "CaLa3Mn4O12", "space_group": "Pm", "property": "magnetic ground state among collinear orders", "method": {"name": "r²SCAN+U (U = 1.7 eV on Mn)", "program": "dft", "known_error": "On oxides and halides with a U in our tests, it told rightly whether a magnet has a net moment or is an antiferromagnet in 158 of 184, missed measured ordered moments by 0.3 μB on average, and gave an order to 10 of 11 that really have none. Its competing phases and elements may have used any of our builds. Put on one zero, their energies agreed within 0.13 meV per atom in nine of ten, but about one magnetic run in fifty ended in another state."}, "notes": ["The moments are spins alone, and a site's is that within a sphere whose radius is about 0.4 of its atom's shortest bond.", "A label such as Mn1 counts that element's sites, in the structure's order.", "The polarisation is averaged over about 0.1 eV."], "caution": "Some of these results are doubtful; see the notes after them.", "values": {"magnetic_order": "ferromagnetic", "kind_of_order_is_decided_in_this_method": false, "net_moment_μB_per_formula_unit": 15.0, "magnetisation_T": 0.75, "site_moments_μB": {"Mn1": 3.3, "Mn2": 3.31}, "spin_polarisation_at_fermi_level_percent": 100, "whole_band_gap_of_the_insulating_spin_eV": 3.88, "list_of_orders": [{"order": "parallel spins", "energy_meV_per_magnetic_atom": 0}, {"order": "spins opposed in none of the Mn1–Mn1 pairs at 3.81 Å, none of the Mn2–Mn2 pairs at 3.82 Å, none of the Mn1–Mn2 pairs at 3.88 Å, all of the Mn2–Mn2 pairs at 3.93 Å and none of the Mn1–Mn1 pairs at 5.49 Å", "energy_meV_per_magnetic_atom": 52}, {"order": "spins opposed in all of the Mn1–Mn1 pairs at 3.81 Å, all of the Mn2–Mn2 pairs at 3.82 Å, none of the Mn1–Mn2 pairs at 3.88 Å, none of the Mn2–Mn2 pairs at 3.93 Å and none of the Mn1–Mn1 pairs at 5.49 Å", "energy_meV_per_magnetic_atom": 59}, {"order": "spins opposed in all of the Mn1–Mn1 pairs at 3.81 Å, all of the Mn2–Mn2 pairs at 3.82 Å, none of the Mn1–Mn2 pairs at 3.88 Å, all of the Mn2–Mn2 pairs at 3.93 Å and none of the Mn1–Mn1 pairs at 5.49 Å", "energy_meV_per_magnetic_atom": 107}, {"order": "spins opposed in all of the Mn1–Mn1 pairs at 3.81 Å, all of the Mn2–Mn2 pairs at 3.82 Å, all of the Mn1–Mn2 pairs at 3.88 Å, all of the Mn2–Mn2 pairs at 3.93 Å and none of the Mn1–Mn1 pairs at 5.49 Å", "energy_meV_per_magnetic_atom": 432}]}, "measured": ["Measured on La0.75Ca0.25MnO3 (alloy, orthorhombic, Pnma): saturation magnetisation 0.6364 T.", "Measured on La0.75Ca0.25MnO3 (alloy, orthorhombic, Pnma): saturation moment per atom 0.626 μB."], "structure": {"cell": {"a": 5.491, "b": 7.761, "c": 5.483, "beta": 89.89}, "sites": [["Ca", "1a", -0.0019, 0, -0.0123], ["La", "1a", 0.4842, 0, 0.4804], ["La", "1b", 0.4931, 0.5, 0.4339], ["La", "1b", 0.9851, 0.5, 0.9352], ["Mn", "2c", 0.4895, 0.2459, 0.9568], ["Mn", "2c", 0.9891, 0.2464, 0.457], ["O", "1a", 0.564, 0, 0.9517], ["O", "1a", 0.9252, 0, 0.434], ["O", "1b", 0.0503, 0.5, 0.4701], ["O", "1b", 0.4261, 0.5, 0.9573], ["O", "2c", 0.2122, 0.211, 0.7352], ["O", "2c", 0.2677, 0.2208, 0.2354], ["O", "2c", 0.7114, 0.2829, 0.6787], ["O", "2c", 0.7615, 0.2891, 0.183]], "relaxed_in": "r²SCAN+U (U = 1.7 eV on Mn)", "starting_structure": "a calculated one from the Alexandria database"}, "ground_state": {"method": "r²SCAN+U", "program": "dft", "energy_above_hull_meV_per_atom": 0}, "notes_on_the_results": {"notes": ["By their coarse meshes of k-points, the list's energies can be several meV off.", "The pairs that O bridges at over 140° are Mn–O–Mn at 3.82 to 3.94 Å (156 to 163°).", "This is the lowest state found from 32 collinear starts. The list's distances and energies, per Mn, are from rougher runs with fewer k-points, on the structure relaxed from parallel spins. An order that turns over less often, as with two layers up and two down, or unevenly, as with one spin in four, lies closer to parallel spins, at +52 meV per Mn in the rougher runs, but isn't counted as the best other state. At least one more order whose period is longer than the shortest in its direction lies closer too, and isn't counted either. The list leaves out further states, from +104 up.", "The electrons with a U may settle in several states, and this is the lowest that a search found in this cell.", "The ground state's Fermi level lies about 1.4 eV above a gap of about 0.3 eV, with 3 electrons between them for every 20 atoms. It is a half-metal, with its gap in the minority spin.", "The crystal comes out as a metal with its U, which suits insulators: a U favours moments, and an order of charges or orbitals that would open a gap can be missed."]}}